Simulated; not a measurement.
{"formula": "Sc4PdInGa2", "space_group": "R-3m", "property": "optical response and colour of a metal", "method": {"name": "r²SCAN", "program": "dft", "known_error": "In our tests on 21 metals, its reflectance near 633 nm missed the measured one by 4 percentage points in the median, but by 19 to 28 in copper, TiN and AuAl₂, and in an earlier test by 38 in VN."}, "notes": ["The spectrum is that of independent particles, without local fields or spin–orbit coupling. The free electrons' damping isn't calculated, but taken as 0.1 eV. The transitions between bands are smeared by 0.1 eV, and their lifetimes, which would smooth peaks and dips, are left out.", "A reflectance is a flat surface's at normal incidence, and the colour is that of its mirror reflection in daylight. They and ε are means over polarisations. The film is free-standing and has that mean ε, and the sunlight is AM1.5G. The sphere is far smaller than the wavelength, and a value for a range is a mean over photon energy.", "The lowest plasmon is taken as the first energy at which ε₁ rises through zero with an ε₂ under 2, or under 5 if that zero is sharp. The strongest peak of energy loss can lie far higher. Over 8 eV ε₁ often grazes zero, so the plasmon can be many eV wide, and another zero could have counted. Its energy hasn't been tested against measurement."], "structure": {"cell": {"a": 4.793, "c": 23.495}, "sites": [["Sc", "6c", 0, 0, 0.1191], ["Sc", "6c", 0, 0, 0.3708], ["Pd", "3a", 0, 0, 0], ["In", "3b", 0, 0, 0.5], ["Ga", "6c", 0, 0, 0.2497]], "relaxed_in": "r²SCAN", "starting_structure": "a calculated one from the Alexandria database"}, "values": {"unscreened_plasma_energy_of_free_electrons_eV": 3.56, "polarisation_of_plasmon_and_onset": "none, as they are those of the mean ε", "lowest_plasmon_eV": 13.15, "interband_onset_eV": null, "reflectance_percent": {"450 nm": 46, "550 nm": 47, "633 nm": 47, "650 nm": 48}, "permittivity_at_633_nm": {"ε1": 1.9, "ε2": 15}, "interband_ε2": {"0.5 eV": 45, "0.75 eV": 29, "1 eV": 27, "1.25 eV": 23, "1.5 eV": 21, "2 eV": 15, "3 eV": 14, "5 eV": 11}, "colour_CIELAB": {"L*": 74, "a*": 0, "b*": 1, "C*": 1}, "sunlight_absorbed_by_an_opaque_piece_percent": 47, "daylight_through_a_10_nm_film_percent": 29, "width_of_hyperbolic_range_eV": 0.0, "absorption_of_a_small_sphere_in_water_um2_per_um3": {"400 to 700 nm": 15, "700 to 1350 nm": 6.2}, "mean_interband_ε2_from_800_to_2500_nm": 27}, "ground_state": {"method": "r²SCAN", "program": "dft", "energy_above_hull_meV_per_atom": 68, "magnetic_order": "none"}, "notes_on_the_results": {"notes": ["The free electrons' plasma energy is 3.56 eV (3.6 across c and 3.5 along c). The mean ε₁ first rises through zero at 1.11 eV, but with an ε₂ of 25 that is too damped to count as a plasmon. The lowest zero that is sharp, or has little loss, is the plasmon at 13.15 eV.", "The mean ε₂ of the transitions between bands is already over 1 at 0.3 eV, the lowest energy that is looked at, so no onset is given. A clear window, in which it stays under 1 just above the plasmon, is looked for only where the plasmon lies under 5 eV.", "The absorption of a small sphere of it in water has no strong, clear peak between 0.5 and 5 eV, but rises to 46 μm² per μm³ by 5 eV. The sphere's plasmon needs ε₁ near −3.5 and a small ε₂.", "From 3.18 eV to 3.55 eV, ε₁ is negative for one polarisation and positive for another, and that is the widest of several such stretches. But to count as hyperbolic it has to be larger in size than ε₂ in both, and no such range is 0.05 eV wide. Within that stretch it comes nearest at 3.45 eV, where ε is 0.38 + 11i across c and −0.41 + 12i along c."]}, "run_times": {"this_property": ["r²SCAN single point with independent-particle optics (8 atoms, 500 k-points, 122 bands, k·p interpolation between the k-points): 77 s on 4 vCPUs (Intel Xeon)."]}}